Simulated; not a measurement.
{"formula": "OsB2", "space_group": "Pmmn", "property": "the elastic constants, and the bulk, shear and Young's moduli", "method": {"name": "small strains, starting from the crystal as relaxed in revPBE", "program": "our DFT code", "run_in": "revPBE", "as_run": ["Our DFT code strained the relaxed crystal, in revPBE."], "in_general": "The cell is strained slightly along each independent direction, its atoms are relaxed, and the elastic constants are read from the stresses, in the ground state's own method and magnetic order. The moduli are Hill's means for a dense polycrystal at 0 K. They say how a perfect crystal gives at first, and nothing of when it yields or breaks. Our DFT code, VASP or ABINIT gives the forces and stresses, and our own scripts fit the constants to them. Outside our DFT code they also relax the atoms, and they correct VASP's stress for its cutoff."}, "notes": ["Our DFT code strained the relaxed crystal, in revPBE."], "structure": {"origin_choice": 2, "cell": {"a": 2.896, "b": 4.711, "c": 4.102}, "sites": [["Os", "2a", 0.25, 0.25, 0.1552], ["B", "4e", 0.25, 0.0559, 0.6381]], "relaxed_in": "revPBE", "starting_structure": "a measured one from the Crystallography Open Database"}, "values": {"bulk_modulus_in_GPa": 304, "shear_modulus_in_GPa": 165, "Young's_modulus_in_GPa": 420}, "notes_on_the_results": {"notes": ["Elastic constants in GPa (atoms relaxed under strains of about 2%, x along a and y in the plane of a and b): C₁₁ = 525, C₁₂ = 173, C₁₃ = 122, C₂₂ = 555, C₂₃ = 178, C₃₃ = 737, C₄₄ = 187, C₅₅ = 75.8, C₆₆ = 188.", "A polycrystal, by Hill's mean: bulk modulus 304 GPa, shear modulus 165 GPa, Young's modulus 420 GPa, Poisson's ratio 0.27."]}, "run_times": {"this_calculation": ["Our DFT code, revPBE relaxation in a fixed cell for the elastic constants, 6 runs (6 atoms, 5,865 k-points): from 25 s to 49 s (both of those: 5 steps) on 16 vCPUs, summing to 3.6 min."]}}